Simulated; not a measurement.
{"formula": "Au0.492Pt0.508", "space_group": "Fm-3m", "property": "random alloy", "of": {"alloy": "Au1-xPtx", "x": 0.508}, "method": {"name": "r²SCAN on a special quasirandom cell of 63 atoms, at 0 K and without the entropy of mixing", "program": "The DFT code, and icet 4.0 for the arrangement", "known_error": "In our tests on six alloys of two metals, the mixing energy missed the measured or fitted one by 17 meV per atom on average, and by 48 in Cu–Au."}, "notes": ["Neither end member was found to have moments, and the cell was calculated without spin.", "The distances are means over each shared site's 12 nearest atoms.", "The formation energy is relative to fcc Pt and fcc Au.", "Our list of phases has no other structure of this formula, so none was compared."], "values": {"mixing_energy_meV_per_atom": 46.8, "interaction_parameter_eV_per_shared_site": 0.187, "formation_energy_eV_per_atom": 0.048, "density_g_per_cm3": 19.94, "volume_Å3_per_atom": 16.32, "volume_above_vegards_law_percent": -0.3, "mean_nearest_neighbour_distances_Å": {"Au–Au": 2.86, "Au–Pt": 2.86, "Pt–Pt": 2.82}}, "structure": {"cell": {"a": 4.027}, "sites": [[{"Au": 0.492, "Pt": 0.508}, "4a", 0, 0, 0]], "relaxed_in": "r²SCAN", "starting_structure": "one between the relaxed Au and Pt, both begun in the structure of Au, which is a measured one from the Crystallography Open Database"}, "ground_state": {"method": "r²SCAN", "program": "dft", "energy_above_hull_meV_per_atom": 47}, "notes_on_the_results": {"notes": ["The mixing energy takes the end members on their usual meshes, and would be 48.6 meV per atom with them on the cell's own k-points. In our tests on small cells of metals, the k-points left errors of up to 4 meV per atom in the mixing energy.", "The structure is the supercell's average, in Au's symmetry, and the atoms lie up to 0.10 Å from its sites. A learned potential took the relaxation's first steps, and DFT finished it."]}, "run_times": {"this_property": ["r²SCAN single point, 11 runs: from 1 s (1 atom, 14×14×14 k-mesh, light settings) to 35 s (1 atom, 6,300 k-points) on 4 vCPUs, summing to 93 s.", "r²SCAN single point (63 atoms, 100 k-points): 28 min on 16 vCPUs (AMD EPYC).", "r²SCAN relaxation, 4 runs (1 atom): from 7 s (17×17×17 k-mesh, 5 steps) to 10 s (23×23×23 k-mesh, 4 steps) on 4 vCPUs, summing to 32 s.", "r²SCAN relaxation (63 atoms, 48 k-points, 5 steps): 61 min on 16 vCPUs (AMD EPYC).", "r²SCAN single point with band energies, 2 runs (1 atom, 14×14×14 k-mesh): 2 s (bands at 332 k-points) and 2 s (bands at 376 k-points) on 4 vCPUs (Intel Xeon).", "r²SCAN single point with density of states (1 atom, 20×20×20 k-mesh): 2 s on 4 vCPUs (Intel Xeon).", "r²SCAN+SOC single point with density of states (1 atom, 20×20×20 k-mesh): 10 s on 4 vCPUs (Intel Xeon).", "The learned potential PET-MAD, first guess at the structure, which DFT may not use (1 atom): 11 s on 4 vCPUs (AMD EPYC).", "The learned potential PET-MAD, relaxations of the shaken end members, with the choice of their supercell (63 atoms): 58 s on 4 vCPUs (AMD EPYC).", "icet and the learned potential PET-MAD, search for a special quasirandom structure, and its relaxation to start DFT from (63 atoms): 45 s on 4 vCPUs (AMD EPYC).", "Together these used 24 vCPU-hours.", "Of these, the runs added for a random alloy's supercell used 24 vCPU-hours.", "Its runs, timed or not, include those on its pure end members."]}}